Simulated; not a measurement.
{"formula": "CdSiAsP", "space_group": "I2_12_12_1", "property": "point defect", "of": {"defect": "C on P's site"}, "method": {"name": "HSE06 supercell at one k-point, with the atoms held where r²SCAN left them after a search in PBEsol, and corrected for its size", "program": "VASP 6.6.1, with our DFT code for the band gap and the permittivities, and pydefect 0.10.1 for the correction", "known_error": "Only two deep acceptors' levels were checked, which were 0.06 and 0.13 eV deeper than measured."}, "notes": ["Charges from +1 to −1 were calculated, in a supercell of 48 atoms whose images lie 10.7 Å apart. There, at one mean-value k-point, away from Γ, VASP relaxed eight defect structures with PBEsol, and then, with r²SCAN, the best at each charge that the defect held. A relaxation stops, often at its first step in the second functional, once it is predicted to gain under 4 meV more in the first or 8 meV in the second, and that gain is counted. One that runs out of steps may have up to 50 meV left. The size correction (after Kumagai and Oba) uses a static permittivity of 12.6 to 13.2 by axis.", "Only the nearest neighbours are listed, so longer bonds may be left out.", "The remaining notes are on the crystal's structure and ground state.", "The gap in r²SCAN is typically 20 to 30% too narrow, by our tests."], "caution": "Some of these results are doubtful; see the notes after them.", "values": {"host_band_gap_eV": 1.85, "stable_charges": [0, -1], "transition_levels": [{"charges": "0/-1", "above_valence_band_eV": null, "below_conduction_band_eV": null}]}, "structure": {"cell": {"a": 5.766, "b": 5.846, "c": 10.705}, "sites": [["Cd", "4c", 0, 0.25, 0.1173], ["Si", "4c", 0, 0.25, 0.6208], ["As", "4a", 0.2884, 0, 0.25], ["P", "4b", 0.25, 0.5485, 0]], "relaxed_in": "r²SCAN", "starting_structure": "a calculated one, made by putting other elements into a structure from the Materials Project or the Crystallography Open Database and relaxing it with the learned potential PET-OMat"}, "ground_state": {"method": "r²SCAN", "program": "our DFT code", "energy_above_hull_meV_per_atom": 6, "magnetic_order": "none"}, "notes_on_the_results": {"notes": ["VASP then ran HSE06 on three of the defect's structures and on the perfect cell, with the atoms held. Those are the states that were stable in r²SCAN or might become so, and the hybrid hasn't tested any other charge. The valence-band top is the perfect cell's highest level, moved by r²SCAN's step from its k-point to the true top, and the gap of 1.8 eV is HSE06's by our DFT code.", "A carrier is widely spread in the hybrid. In so small a cell its exchange with itself and the size correction then make its level too deep, so that isn't settled. In our tests such acceptors came out 0.15 to 0.35 eV deeper than measured.", "As the Fermi level rises through the gap, the defect's charge goes from 0 to −1. (0/−1) isn't settled, and came out 0.16 eV above the valence-band top and 1.68 eV below the conduction-band bottom. No positive state was found to be stable in the gap (though the crossing (+1/0) lies only 0.13 eV inside the valence band).", "Counting from the valence-band top, the study from r²SCAN's energies, in the same gap, has (0/−1) shallow, about 0.027 eV from the valence-band top by a hydrogen-like model.", "At a charge of −1, it has 2 Si at 1.85 Å and 2 Cd at 2.33 Å, where P had 2 Si at 2.27 Å and 2 Cd at 2.59 Å. At a charge of 0, with one unpaired electron, it has 2 Si at 1.85 Å and 2 Cd at 2.33 Å, where P had 2 Si at 2.27 Å and 2 Cd at 2.59 Å.", "At a charge of 0 a carrier has a wide orbital, which in so small a cell gains up to 0.12 eV too much by exchange with itself, so it may be bound that much less."]}, "run_times": {"this_property": ["Our DFT code, r²SCAN single point (8 atoms, 72 k-points): 8 s on 4 vCPUs (AMD EPYC).", "Our DFT code, HSE06 single point with band energies (8 atoms, 75 k-points, bands at 5 k-points): 75 s on 16 vCPUs (AMD EPYC).", "Our DFT code, r²SCAN single point with band energies (8 atoms, 5×5×5 k-mesh, bands at 4 k-points): 13 s on 4 vCPUs (AMD EPYC).", "Our DFT code, r²SCAN DFPT Γ-point phonons, permittivity and Born charges with their ground state (8 atoms, 128 k-points, further k-points of its own for the field's response): 43 s on 16 vCPUs (AMD EPYC).", "pydefect, finite-size charge corrections, 9 runs: 2 to 3 s each on 4 vCPUs, summing to 20 s.", "Its runs, timed or not, include those on the perfect crystal, and the semilocal search for the defect's structures."]}}